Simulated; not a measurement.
{"material": "amorphous SiO₂/largely crystalline HfO₂ with an oxide layer of W, at 10.9×10¹⁴ cations/cm²", "family": "thinner and thicker dipole layers between amorphous silica and largely crystalline hafnia", "design": {"dopant": "W", "codopant": null, "share": 50, "cations": 12}, "added_cations_1e14_per_cm2": {"W": 10.88}, "method": "Learned potentials made this structure. NEP89 quenched the two films, and PET-MAD relaxed them, and then, with every mass set to 25 u, melted the middle of the stack at 5000 K, held it at 3200 K for 4.5 ps, cooled it to 1400 K in 9 ps and then to 100 K, and relaxed it. r²SCAN at 500 eV (PAW, Γ point, dipole correction) then relaxed it for up to 12 steps, towards 0.12 eV/Å. Atoms tagged 0 stayed where the potentials put them, and those tagged 2 moved as one body. The undoped stacks' and crystalline oxides' values were calculated beforehand in the DFT code, with the same PAW files. A threshold shift is the vacuum step of a blank, which is the same stack with a layer of HfO₂, less this stack's. Each film's order is measured by the strongest Bragg peak of its outermost 12 cations, which is 1 in a perfect crystal. With only that many atoms, even a glass has a sizeable peak by chance. They are mostly atoms that are held during the melt, so either film can be less ordered nearer the layer. A cell counts only if a chain of bonds to oxygen joins the silica to the hafnia. By our own rule, a bond is within 1.25 times the sum of two covalent radii, or 3.1 Å for Ag, Cd, Hg, Tl, Pb, Bi and Po. This test wasn't applied to the blank's cells, or to those of the check against measurements. The blank's layer has as many cations as this one. What HSE06 adds to the blank is taken from a blank with eight.", "check_against_measurements": "At this dose the method failed its check. With La, Al and Y, mean shifts from the blank were 0.37 V off, where predicting no shift gives 0.29, though the three came out in the measured order. From the stack with no layer, which wasn't the check's zero, they were 0.20 V off. The measured values were interpolated or scaled from other doses, and the other elements and quantities are unchecked at this one. No measured shift was compared for W.", "limits": "There is no silicon channel, gate metal or fixed charge, and the layer was put at the interface by hand. The potentials have no explicit long-range electrostatics. PET-MAD's energies favour large dipoles more than r²SCAN's do, so it probably exaggerates differences between layers. The slab's free faces can set its gap. The melt's height is fixed by an assumed volume for each oxide, which the added thickness mostly repeats.", "zero_of_the_shifts": "The blank only adds HfO₂ to HfO₂, which should shift nothing, yet its vacuum step lies 0.41 ± 0.05 V from that of the stack with no layer, for an unknown cause. So the zero of these shifts is unsure by about that much, and those from the blank were mostly more negative than the measured ones. This layer's mean shift is negative from the blank and positive from the stack with no layer, so the calculation doesn't show which way it moves a threshold.", "threshold_shift_of_all_cells_V": {"mean": -0.392, "standard_error": 0.086, "cells": 108, "mean_from_the_stack_with_no_layer": 0.01}, "r2SCAN": {"vacuum_step_hafnia_less_silica_eV": -2.936, "slab_gap_eV": 0.874, "highest_filled_state_shares": {"O": 0.94, "Si": 0.05, "Hf": 0.0, "W": 0.01}, "lowest_empty_state_shares": {"O": 0.38, "Si": 0.0, "Hf": 0.04, "W": 0.57}, "threshold_shift_V": 1.249, "largest_force_left_eV_per_angstrom": 3.225, "dopants": {"W": {"effective_coordination_number": 4.59, "oxygen_bond_angstrom": 1.837, "share_of_its_oxygens_on_Si": 0.12, "share_of_its_oxygens_on_Hf": 0.6}}, "strongest_Bragg_peak_of_the_outermost": {"Hf": 1.0, "Si": 0.59}, "fewest_bonds_to_cut_to_part_the_films": 5, "Si_O_Si_bridges": 45, "oxygens_on_one_Si": 7, "O_O_bonds": 0}, "structure_from_the_learned_potentials": {"cell_angstrom": [10.5, 10.5, 33.0], "elements": "O O O O O Si O Si O O O O Si O Si O Si O Si O O O O Si O Si Si Si O Si O O O Si O Si Si O Si Si O O Si O O Si O Si O O O O O O O Si Si O O O O Si O O O O O O Si O O Si O Hf O O O O Hf Hf O O Hf O O Hf O O Hf O Hf O O O O O Hf O Hf O O O O O O O Hf O O O Hf Hf Hf O O Hf O Hf Hf O O O Hf Hf Hf O O O O O O Hf Hf Hf O O Hf O O O O O O Hf O O O W W O O O O O O O W O O O O W O O O O O O W O O W W O O O O O O W O W O O W O O W O W O O", "tags": "000101110101011001100000000101101110000000101101110011000101111110111101122221211211221121212222121122221221211221121212221111222112111211111212111111111111111111111111111111111111111111111111", "positions_angstrom": [[1.98, 3.914, 8.011], [7.871, 2.614, 8.129], [5.545, 5.747, 6.633], [5.213, 7.935, 10.594], [4.013, 0.08, 6.053], [1.031, 1.628, 11.736], [3.933, 5.375, 10.725], [0.627, 4.71, 11.689], [9.98, 6.447, 5.251], [7.202, 4.456, 12.478], [4.756, 4.007, 8.401], [5.997, 2.146, 13.095], [0.583, 4.335, 8.741], [7.561, 6.836, 11.504], [3.079, 10.26, 12.253], [0.914, 9.46, 8.991], [7.845, 2.907, 6.514], [0.492, 3.12, 11.961], [1.972, 0.053, 9.548], [8.814, 4.104, 5.993], [8.344, 1.584, 5.679], [6.611, 7.559, 8.31], [1.002, 4.284, 5.597], [5.262, 9.753, 6.669], [1.362, 9.98, 6.477], [8.335, 0.04, 6.201], [10.143, 5.045, 6.092], [8.853, 1.459, 12.125], [5.351, 8.254, 6.046], [3.519, 5.416, 12.307], [10.254, 0.708, 12.214], [2.798, 0.661, 8.305], [9.703, 5.377, 12.128], [6.631, 8.165, 11.448], [2.281, 1.119, 12.62], [9.176, 7.733, 5.89], [5.084, 4.227, 6.831], [10.095, 8.07, 7.186], [2.203, 3.553, 6.423], [0.196, 9.522, 7.542], [6.27, 3.27, 6.263], [4.989, 9.603, 8.256], [5.828, 3.594, 12.328], [9.394, 0.018, 7.456], [8.509, 2.151, 10.727], [4.251, 3.881, 9.971], [2.123, 1.965, 6.118], [2.818, 7.761, 14.184], [7.649, 0.377, 12.239], [5.637, 3.373, 10.743], [6.756, 10.362, 6.54], [8.835, 9.25, 5.272], [4.662, 0.115, 12.257], [7.128, 9.219, 10.239], [10.26, 2.956, 8.914], [2.582, 0.539, 6.705], [6.294, 7.138, 6.763], [2.797, 9.802, 10.728], [7.734, 7.048, 6.082], [3.669, 6.774, 13.218], [8.328, 4.6, 10.024], [8.189, 5.322, 11.514], [7.112, 2.878, 21.84], [1.918, 5.169, 12.518], [1.13, 1.233, 10.197], [10.331, 5.324, 7.694], [3.08, 2.92, 10.399], [0.828, 5.089, 10.131], [8.7, 3.096, 9.437], [4.544, 4.334, 13.008], [3.7, 4.014, 6.015], [5.9, 8.663, 9.264], [5.506, 7.641, 21.049], [1.779, 7.245, 26.221], [5.276, 0.562, 27.749], [0.028, 0.875, 25.922], [5.276, 3.369, 27.686], [1.78, 2.302, 24.075], [8.78, 1.995, 26.216], [9.42, 5.606, 18.814], [8.561, 0.85, 20.474], [1.776, 0.562, 27.744], [10.421, 3.183, 23.585], [0.012, 3.913, 18.24], [5.28, 8.622, 27.695], [5.28, 7.246, 26.225], [0.112, 9.42, 21.419], [1.787, 9.832, 23.105], [3.53, 9.91, 27.32], [6.91, 5.582, 22.295], [0.03, 9.912, 27.318], [7.737, 5.426, 17.885], [3.528, 0.876, 25.929], [8.779, 5.81, 27.746], [5.274, 5.808, 27.748], [7.033, 8.654, 25.744], [3.515, 3.352, 23.54], [0.028, 6.128, 25.926], [7.567, 9.255, 23.736], [5.104, 7.441, 23.952], [1.777, 5.808, 27.742], [3.528, 6.129, 25.926], [1.775, 3.369, 27.681], [7.028, 6.13, 25.933], [8.898, 4.698, 20.594], [3.522, 3.398, 25.731], [0.026, 4.658, 27.311], [9.033, 4.773, 23.387], [0.028, 8.649, 25.74], [10.035, 2.669, 21.655], [8.715, 6.376, 21.988], [3.525, 4.659, 27.312], [5.277, 1.994, 26.219], [1.317, 5.458, 20.341], [1.792, 7.502, 24.199], [7.03, 9.912, 27.324], [5.293, 2.132, 24.008], [1.777, 1.994, 26.213], [5.024, 6.116, 22.466], [1.782, 8.62, 27.69], [8.777, 3.37, 27.685], [0.024, 3.4, 25.728], [8.962, 9.273, 20.199], [2.88, 8.424, 17.5], [0.106, 8.649, 23.596], [3.796, 9.746, 21.665], [7.027, 3.403, 25.733], [7.029, 0.88, 25.935], [8.78, 8.621, 27.698], [7.709, 2.939, 19.031], [9.182, 7.197, 20.058], [7.027, 4.66, 27.317], [7.195, 3.856, 23.673], [3.386, 8.637, 23.62], [8.801, 7.483, 24.036], [8.783, 0.563, 27.746], [6.563, 3.878, 17.628], [9.248, 10.085, 23.888], [5.21, 4.616, 23.848], [0.248, 6.93, 22.286], [5.306, 2.086, 17.186], [3.537, 8.652, 25.739], [1.763, 1.079, 20.568], [8.78, 7.248, 26.226], [4.562, 8.773, 18.666], [1.176, 9.091, 16.7], [5.612, 0.383, 20.652], [8.603, 1.836, 15.34], [6.172, 0.274, 13.307], [9.214, 6.124, 14.992], [1.395, 4.644, 23.21], [4.769, 0.411, 14.816], [3.428, 10.449, 17.252], [9.752, 9.622, 18.445], [3.063, 6.476, 18.164], [10.249, 3.014, 15.736], [5.541, 9.123, 20.064], [3.906, 2.037, 22.044], [7.558, 3.168, 15.977], [2.658, 2.24, 15.828], [1.927, 4.718, 16.388], [3.656, 4.787, 17.865], [8.732, 2.315, 13.524], [6.405, 8.887, 12.917], [0.845, 1.267, 17.437], [4.784, 10.116, 23.918], [6.894, 0.434, 22.779], [10.125, 0.556, 15.123], [1.067, 3.261, 16.938], [7.28, 0.574, 14.825], [2.096, 9.03, 19.536], [10.331, 10.389, 16.851], [8.456, 2.64, 20.687], [2.736, 9.167, 13.379], [5.018, 4.546, 19.019], [0.025, 6.64, 17.385], [9.317, 8.74, 15.847], [8.676, 0.976, 17.015], [7.113, 9.085, 19.284], [10.281, 7.246, 15.68], [7.942, 8.44, 21.909], [5.125, 0.75, 22.556], [1.249, 7.302, 14.509], [8.655, 2.371, 24.14], [4.062, 1.236, 16.243], [4.805, 4.634, 16.512], [2.675, 3.31, 18.293], [1.788, 5.902, 21.93], [3.087, 7.266, 21.995], [1.898, 9.97, 21.044], [3.497, 4.822, 22.009], [3.463, 7.947, 15.67]]}, "structure_after_r2SCAN": {"cell_angstrom": [10.5, 10.5, 33.0], "elements": "O O O O O Si O Si O O O O Si O Si O Si O Si O O O O Si O Si Si Si O Si O O O Si O Si Si O Si Si O O Si O O Si O Si O O O O O O O Si Si O O O O Si O O O O O O Si O O Si O Hf O O O O Hf Hf O O Hf O O Hf O O Hf O Hf O O O O O Hf O Hf O O O O O O O Hf O O O Hf Hf Hf O O Hf O Hf Hf O O O Hf Hf Hf O O O O O O Hf Hf Hf O O Hf O O O O O O Hf O O O W W O O O O O O O W O O O O W O O O O O O W O O W W O O O O O O W O W O O W O O W O W O O", "tags": "000101110101011001100000000101101110000000101101110011000101111110111101122221211211221121212222121122221221211221121212221111222112111211111212111111111111111111111111111111111111111111111111", "positions_angstrom": [[1.98, 3.914, 8.011], [7.871, 2.614, 8.129], [5.545, 5.747, 6.633], [5.308, 7.985, 10.611], [4.013, 0.08, 6.053], [1.75, 2.126, 11.386], [4.014, 5.346, 10.629], [0.733, 4.945, 11.623], [9.98, 6.447, 5.251], [7.215, 4.515, 12.323], [4.756, 4.007, 8.401], [6.29, 2.193, 13.038], [0.583, 4.335, 8.741], [7.676, 6.889, 11.39], [3.469, 10.433, 12.103], [0.914, 9.46, 8.991], [7.845, 2.907, 6.514], [0.751, 3.367, 11.881], [1.996, 0.026, 9.53], [8.814, 4.104, 5.993], [8.344, 1.584, 5.679], [6.611, 7.559, 8.31], [1.002, 4.284, 5.597], [5.262, 9.753, 6.669], [1.362, 9.98, 6.477], [8.335, 0.04, 6.201], [10.143, 5.045, 6.092], [9.414, 1.548, 12.048], [5.351, 8.254, 6.046], [3.655, 5.5, 12.219], [10.902, 1.053, 12.106], [2.798, 0.661, 8.305], [9.757, 5.478, 12.055], [6.774, 8.219, 11.366], [2.819, 1.362, 12.433], [9.176, 7.733, 5.89], [5.084, 4.227, 6.831], [10.095, 8.07, 7.186], [2.203, 3.553, 6.423], [0.196, 9.522, 7.542], [6.27, 3.27, 6.263], [4.989, 9.603, 8.256], [5.887, 3.589, 12.236], [9.394, 0.018, 7.456], [8.651, 2.192, 10.759], [4.157, 3.812, 9.969], [2.123, 1.965, 6.118], [3.241, 7.921, 14.011], [8.193, 0.418, 12.324], [5.507, 3.191, 10.715], [6.756, 10.362, 6.54], [8.835, 9.25, 5.272], [5.104, 0.189, 12.027], [7.2, 9.285, 10.156], [10.26, 2.956, 8.914], [2.582, 0.539, 6.705], [6.294, 7.138, 6.763], [2.955, 9.875, 10.673], [7.734, 7.048, 6.082], [4.001, 6.873, 13.042], [8.357, 4.615, 9.956], [8.259, 5.372, 11.417], [7.72, 2.746, 21.591], [2.03, 5.495, 12.411], [1.275, 1.34, 10.007], [10.331, 5.324, 7.694], [2.89, 3.022, 10.622], [0.88, 5.224, 10.042], [8.718, 3.091, 9.426], [4.601, 4.337, 12.928], [3.7, 4.014, 6.015], [5.934, 8.696, 9.242], [6.036, 7.09, 20.474], [2.322, 6.853, 25.919], [5.819, 0.17, 27.447], [0.571, 0.483, 25.62], [5.818, 2.977, 27.385], [2.355, 1.962, 23.717], [9.322, 1.603, 25.914], [10.093, 5.564, 18.603], [9.043, 0.737, 20.16], [2.319, 0.17, 27.442], [11.016, 2.922, 23.26], [0.65, 3.906, 18.025], [5.823, 8.23, 27.393], [5.822, 6.854, 25.924], [0.645, 9.327, 21.283], [2.289, 9.51, 23.055], [4.072, 9.518, 27.018], [7.514, 5.375, 22.145], [0.573, 9.52, 27.016], [8.36, 5.48, 17.761], [4.071, 0.484, 25.627], [9.322, 5.417, 27.444], [5.817, 5.416, 27.447], [7.575, 8.262, 25.442], [4.114, 2.972, 23.171], [0.571, 5.736, 25.625], [7.975, 8.956, 23.422], [5.581, 6.936, 23.695], [2.32, 5.416, 27.44], [4.071, 5.737, 25.624], [2.318, 2.977, 27.38], [7.571, 5.738, 25.632], [9.458, 4.604, 20.342], [4.065, 3.006, 25.43], [0.569, 4.266, 27.009], [9.687, 4.563, 23.137], [0.571, 8.257, 25.439], [10.608, 2.531, 21.328], [9.266, 6.201, 21.692], [4.067, 4.267, 27.011], [5.82, 1.602, 25.918], [1.829, 5.33, 20.334], [2.404, 7.076, 23.869], [7.572, 9.52, 27.023], [5.57, 1.525, 23.806], [2.32, 1.602, 25.911], [5.584, 5.757, 22.114], [2.324, 8.228, 27.388], [9.32, 2.978, 27.383], [0.566, 3.008, 25.426], [9.575, 9.18, 19.971], [3.415, 8.442, 17.31], [0.601, 8.446, 23.377], [4.2, 9.774, 21.77], [7.569, 3.011, 25.432], [7.571, 0.488, 25.633], [9.323, 8.229, 27.396], [8.182, 2.91, 18.811], [9.937, 7.125, 19.881], [7.569, 4.267, 27.016], [7.885, 3.67, 23.418], [4.015, 8.347, 23.373], [9.241, 7.228, 23.721], [9.326, 0.171, 27.444], [7.144, 3.995, 17.415], [9.677, 9.802, 23.655], [5.826, 4.123, 23.454], [0.73, 6.785, 22.119], [5.911, 2.115, 16.996], [4.08, 8.26, 25.437], [2.31, 1.034, 20.608], [9.322, 6.856, 25.924], [5.393, 8.43, 18.032], [1.733, 9.178, 16.51], [6.177, -0.413, 20.304], [9.107, 1.85, 15.183], [6.571, 0.336, 13.16], [9.637, 6.356, 14.847], [1.94, 4.438, 23.104], [5.316, 0.285, 14.719], [4.05, 10.469, 17.257], [10.543, 9.728, 18.402], [3.511, 6.494, 18.029], [10.934, 3.105, 15.489], [6.405, 8.517, 19.462], [4.848, 1.872, 21.55], [8.227, 3.273, 15.897], [3.313, 2.232, 15.681], [2.614, 4.75, 16.177], [4.231, 4.857, 17.7], [9.178, 2.437, 13.447], [6.712, 8.953, 12.841], [1.49, 1.351, 17.257], [5.858, 9.462, 23.509], [7.529, 0.309, 22.342], [10.655, 0.66, 14.974], [1.71, 3.293, 16.684], [7.768, 0.701, 14.781], [2.819, 9.05, 19.448], [10.888, 10.511, 16.724], [9.009, 2.524, 20.384], [3.225, 9.364, 13.292], [5.602, 4.649, 18.87], [0.61, 6.684, 17.177], [9.79, 8.909, 15.857], [9.284, 1.016, 16.961], [8.008, 8.587, 18.722], [10.752, 7.423, 15.547], [8.308, 8.247, 21.546], [5.764, 0.41, 22.214], [1.663, 7.51, 14.329], [9.245, 2.118, 23.836], [4.668, 1.193, 16.151], [5.42, 4.72, 16.354], [3.308, 3.372, 18.136], [2.325, 5.78, 21.912], [3.721, 7.063, 21.732], [2.432, 9.889, 20.972], [3.98, 4.563, 21.818], [3.94, 7.991, 15.483]]}, "notes_on_the_results": {"note": "This is one small cell. Its step scatters from cell to cell by 0.6 to 1.2 V, depending on the layer, so only the mean of many is a prediction. A state's shares are as the DFT code divides it among the atoms, and another division would give other shares. In 25 of the 108 cells in the mean, cutting 3 bonds or fewer would part the two films. The other 83 have a mean shift of −0.36 ± 0.10 V."}, "run_times": ["melt and quench of 2 cells with the learned potential PET-MAD, 64 runs (192 atoms): 2,823 to 6,207 s each on 4 vCPUs (AMD EPYC, Intel Xeon).", "r²SCAN relaxation, 128 runs (192 atoms): 179 to 1,510 s each on 16 vCPUs (AMD EPYC, Intel Xeon).", "HSE06 single point, 4 runs (192 atoms): 663 to 1,367 s each on 16 vCPUs (AMD EPYC, Intel Xeon)."]}